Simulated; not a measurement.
{"formula": "LaMg2Ag", "space_group": "Cmcm", "property": "Bader charges", "method": {"name": "r²SCAN, with Bader's analysis of the density", "program": "our DFT code", "known_error": "In our tests on over 100 crystals, our DFT code's and VASP's mean charges of an element differed by 0.01 e in the median, and by about 0.3 e at most, in perchlorates, where our DFT code's match a calculation with all the electrons."}, "notes": ["A Bader charge is not an oxidation state: in a salt it's usually smaller, and in an alloy it also counts how the atoms share the space.", "Our own script averages the atoms' charges, and gives any maximum of the density on a bond between two like atoms of a non-metal or metalloid to those atoms.", "Electrons between the atoms, as in an electride, count as an atom's unless the density has a maximum there."], "structure": {"cell": {"a": 4.671, "b": 10.604, "c": 8.183}, "sites": [["La", "4c", 0, 0.0591, 0.25], ["Mg", "8f", 0, 0.3514, 0.0558], ["Ag", "4c", 0, 0.7714, 0.25]], "relaxed_in": "r²SCAN", "starting_structure": "a calculated one from the Alexandria database"}, "values": {"mean_charges_e": {"La": 1.12, "Mg": 0.84, "Ag": -2.8}, "mean_basin_volumes_Å3": {"La": 28.4, "Mg": 14.6, "Ag": 43.8}}, "ground_state": {"method": "r²SCAN", "program": "our DFT code", "energy_above_hull_meV_per_atom": 0, "magnetic_order": "none"}, "run_times": {"this_property": ["Our DFT code, r²SCAN single point with Bader charges (8 atoms, 480 k-points): 29 s on 4 vCPUs (AMD EPYC)."]}}